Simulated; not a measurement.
{"formula": "Ca3Cr2Si3O12", "space_group": "Ia-3d", "property": "the elastic constants, and the bulk, shear and Young's moduli", "method": {"name": "small strains, starting from the crystal as relaxed in rVV10", "program": "VASP 6.6.1", "run_in": "rVV10", "as_run": ["VASP strained the relaxed crystal, in rVV10."], "in_general": "The cell is strained slightly along each independent direction, its atoms are relaxed, and the elastic constants are read from the stresses, in the ground state's own method and magnetic order. The moduli are Hill's means for a dense polycrystal at 0 K. They say how a perfect crystal gives at first, and nothing of when it yields or breaks. Our DFT code, VASP or ABINIT gives the forces and stresses, and our own scripts fit the constants to them. Outside our DFT code they also relax the atoms, and they correct VASP's stress for its cutoff."}, "notes": ["VASP strained the relaxed crystal, in rVV10."], "structure": {"cell": {"a": 12.109}, "sites": [["Ca", "24c", 0.125, 0, 0.25], ["Cr", "16a", 0, 0, 0], ["Si", "24d", 0.375, 0, 0.25], ["O", "96h", 0.0389, 0.0486, 0.6546]], "relaxed_in": "rVV10", "starting_structure": "a measured one from the Crystallography Open Database"}, "values": {"bulk_modulus_in_GPa": 150, "shear_modulus_in_GPa": 87, "Young's_modulus_in_GPa": 219}, "notes_on_the_results": {"notes": ["Elastic constants in GPa (atoms relaxed under strains of about 1%): C₁₁ = 286, C₁₂ = 82.7, C₄₄ = 78.2.", "A polycrystal, by Hill's mean: bulk modulus 150 GPa, shear modulus 86.9 GPa, Young's modulus 219 GPa, Poisson's ratio 0.26."]}, "run_times": {"this_calculation": ["The learned potential PET-OMat, finite-difference Hessian to precondition DFT's relaxation, 3 runs (80 atoms): 16 to 32 s each on 4 vCPUs (AMD EPYC), summing to 79 s.", "VASP, rVV10 relaxation in a fixed cell for the elastic constants, 3 runs (80 atoms, 3×3×3 k-mesh, spin-polarised): from 25 min (2 steps) to 53 min (3 steps) on 32 vCPUs, summing to 2.1 h.", "Together these used 68 vCPU-hours."]}}